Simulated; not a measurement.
{"step": "SiF4* → SiF3* + F*", "face": "Mo₅Si₃(110)", "about": "Part of a network of reactions for the thermal atomic layer deposition of Mo5Si3 on itself. The slab was cut from the crystal at rev-vdW-DF2's lattice (a = 9.661, c = 4.905 Å), and is 6.8 Å thick, with its lowest 39% of atoms held and Si outermost. In rev-vdW-DF2 it had the lowest surface energy of 18 endings of 3 low-index faces that aren't polar, each in its smallest cell, at chemical potentials midway between those of the film's equilibria with its two neighbouring solids. In rev-vdW-DF2's tests of this slab with Cl, CO and an adatom, a finer k-mesh than the energies' moved an energy of adsorption by up to 0.01 eV (0.7%), a wider cell (where the site was the same) by 0.010 eV (0.5%), and more held layers by 0.11 eV (5.8%), where the percentages are of those energies' mean size.", "method": "Plane-wave PAW DFT in our DFT code. rev-vdW-DF2 made the structures and vibrations, from starts that learned potentials proposed, and r²SCAN+rVV10, optB88-vdW and RPBE are single points on those structures. optB88-vdW is close kin to rev-vdW-DF2, so their agreement shows little, and RPBE has no dispersion, so it binds large fragments too weakly. A star marks what is adsorbed. Each fragment is alone in its cell on a clean face, where a film that grows is crowded and rough. Energies are electronic, with no zero-point energy unless they say so. The slab is Mo30Si24, with its lowest 21 atoms held, in a cell of 1.01 nm² by 25 Å, with a dipole correction. Its k-mesh is 2×2 shifted for structures and 3×3 for energies, which are extrapolated from a Gaussian smearing of 0.2 eV. Each energy had a search for lower electronic states. rev-vdW-DF2's also tested for a magnet, and the other methods have spin only where it found one. Wavenumbers are with the slab held still, so by the reduced mass the stretch of a bond to one of its atoms is too low, by up to about half where that atom is much the lighter. Reactants and products are each at their lowest found, and apart, from runs that aren't among those timed here. For a metal complex that any cycle doses, a whole silane, H2, O2, O3 and N2O, that is only among the forms in which it lands from the gas. Free molecules and solids were relaxed in rev-vdW-DF2 too, in cells and meshes of their own, and each method has one cutoff for them and the slab. Atoms count as bonded within 1.22 times the sum of their covalent radii plus 0.1 Å, and hollows of different stacking aren't told apart.", "search": "The learned potential PET-MAD began 18 scans and 40 guesses with the bonds half made, and refined the lowest, which it also tried at 24 other places. Another learned potential climbed from 32 copies of the lowest tops. DFT tried 3 of the lowest paths, and a lower one may exist. Moves between sites and conformers are taken to be faster than the step. One calculator jumped between all these structures, which is the likely cause of any warning on its trajectory's energy.", "known_errors": ["Against 15 barriers of small molecules on Ru, Rh, Ir and NiAl, derived from measurements (three are those of functionals that match molecular beams, one of them RPBE), the mean absolute error was 0.41 eV (46% of the mean size) in rev-vdW-DF2, 0.50 (55%) in r²SCAN+rVV10, 0.35 (39%) in optB88-vdW and 0.16 (18%) in RPBE. On average rev-vdW-DF2 put the 7 from the gas 0.56 eV (77%) too low, the 5 splittings on the surface 0.29 eV (31%) too low and the 3 recombinations 0.28 eV (22%) too high. In rev-vdW-DF2, 29 differences between them of over 0.2 eV (0.87 on average) were 58% off, and 86% had the right sign. So rev-vdW-DF2 missed our pass mark (0.2 eV and 25%, with differences under 50% off and 85% right in sign). RPBE met it. Trends between faces are barely tested. No measured case had a halogen, a precursor or a large ligand, or was on Mo or a silicide.", "A random 162 steps were searched again on PET-MAD alone, about three times as hard and from another seed. In rev-vdW-DF2 its top was over 0.1 eV lower (about 14% of a typical barrier) in 24, and that much higher in 11. Only 10 of the lower ones were converged saddles that lead to the products, and those were at most 0.5 eV lower.", "As a test of the program alone, VASP made r²SCAN+rVV10 single points on the same structures for 1099 steps of smaller fragments without spin. Its barriers differed from our DFT code's by a mean 0.004 eV (0.6% of their mean size), and by at most 0.03."], "outcome": "The top is a saddle that was converged on DFT's forces, with a negative curvature along its mode. DFT relaxations from its two sides gave the structures before and after it. Those could stop at 0.05 eV/Å, so either may be a shelf and no true minimum.", "top_above_the_reactants_eV": {"rev-vdW-DF2": 0.82, "r²SCAN+rVV10": 0.85, "optB88-vdW": 0.84, "RPBE": 1.07, "range": "0.25 eV, 28% of their mean size (0.03 eV without RPBE)"}, "top_above_the_free_molecule_eV": {"rev-vdW-DF2": 0.6, "r²SCAN+rVV10": 0.57, "optB88-vdW": 0.54, "RPBE": 1.17, "range": "0.63 eV, 87% of their mean size (0.06 eV without RPBE)", "signs": "agree"}, "reaction_energy_eV": {"rev-vdW-DF2": -0.46, "r²SCAN+rVV10": -0.44, "optB88-vdW": -0.44, "RPBE": -0.09, "range": "0.37 eV, 103% of their mean size (0.02 eV without RPBE)", "signs": "agree"}, "rates": {"about": "By transition-state theory, at kT/h over the highest in free energy of the top and the two sides, with no tunnelling, diffusion or count of equivalent paths. Where two fragments meet, a constant is per site, and is to be multiplied by both coverages. The adsorbate's atoms vibrate harmonically on a rigid slab, with imaginary modes and those under 50 cm⁻¹ raised to that, which understates the entropy of what is loosely bound.", "°C": [200, 300, 400], "forward": {"rev-vdW-DF2_zero_point_change_to_the_top_eV": -0.03, "rev-vdW-DF2_prefactor_over_the_top_at_300_°C_per_s": "3.4e+11", "log10_rate_constant_per_s": {"rev-vdW-DF2": [3.1, 4.6, 5.7], "r²SCAN+rVV10": [2.8, 4.4, 5.4], "optB88-vdW": [2.9, 4.4, 5.5], "RPBE": [0.4, 2.4, 3.8], "range": [2.7, 2.2, 1.9], "range_without_RPBE": [0.3, 0.2, 0.3]}}, "backward": {"rev-vdW-DF2_zero_point_change_to_the_top_eV": 0.01, "rev-vdW-DF2_prefactor_over_the_top_at_300_°C_per_s": "3.9e+12", "log10_rate_constant_per_s": {"rev-vdW-DF2": [-1.2, 1.2, 2.9], "r²SCAN+rVV10": [-1.2, 1.2, 2.9], "optB88-vdW": [-1.1, 1.3, 3.0], "RPBE": [0.1, 2.3, 3.8], "range": [1.3, 1.1, 0.9], "range_without_RPBE": [0.1, 0.1, 0.1]}}, "from_the_gas": {"about": "Of an ideal gas that is trapped at every collision, and then either leaves or takes this step, on 15 sites a nm².", "collisions_per_site_and_s_at_10_Pa": [7900.0, 7200.0, 6600.0], "log10_chance_per_collision": {"rev-vdW-DF2": [-9.8, -8.5, -7.6], "r²SCAN+rVV10": [-9.6, -8.3, -7.4], "optB88-vdW": [-9.2, -8.0, -7.2], "RPBE": [-15.9, -13.5, -11.9], "range": [6.7, 5.5, 4.7], "range_without_RPBE": [0.6, 0.5, 0.4]}}}, "in_rev-vdW-DF2": {"apart": {"SiF4*": "no bond to the slab", "F*": "F to 1 Si", "SiF3*": "Si to 2 Mo; F to 1 Mo"}, "along_the_path": {"before": {"eV_against_the_top_on_the_structures_mesh": -0.8, "parting_Si2–F3_Å": 1.57, "bonded": "no bond to the slab"}, "top": {"eV_against_the_top_on_the_structures_mesh": 0.0, "parting_Si2–F3_Å": 1.73, "bonded": "Si to 1 Si; F to 1 Mo"}, "after": {"eV_against_the_top_on_the_structures_mesh": -0.7, "parting_Si2–F3_Å": 4.13, "bonded": "Si to 1 Si; F to 2 Mo"}}, "at_the_top": {"bonds_to_the_slab_Å": {"Si2–Si(s)": [2.7], "F3–Mo(s)": [2.3]}, "own_bonds_Å": {"F1–Si2": 1.6, "Si2–F3": 1.73, "Si2–F4": 1.59, "Si2–F5": 1.62}, "bader_charge_e": -0.37, "bader_charges_e": {"F1": -0.83, "Si2": 3.02, "F3": -0.86, "F4": -0.84, "F5": -0.85}, "work_function_eV": {"clean": 4.92, "with_it": 5.83}, "d_band_centre_of_the_bonded_atoms_when_clean_eV": -0.32, "largest_move_of_a_slab_atom_Å": 0.08, "wavenumbers_cm-1": "70i 18 49 69 84 140 228 296 317 327 422 522 779 835 909", "structure_Å": "F1 0.00 0.00 3.44; Si2 -0.44 1.13 2.40; F3 -1.05 -0.06 1.31; F4 -1.83 1.76 2.85; F5 0.68 2.24 2.81; Si(s) -0.16 2.44 0.05; Mo(s) -0.68 0.04 -0.96"}}, "notes": ["SiF4* is taken as it lands from the gas, with no full bond from its Si to the slab. A form with one may be much lower, and may be the one in which it lands on another face."], "run_times": ["a search for a fragment's poses with the learned potential PET-MAD (59 atoms): 449 s on 16 vCPUs (Intel Xeon).", "a search for a step's saddles with the learned potential PET-MAD (59 atoms): 925 s on 16 vCPUs (AMD EPYC).", "rev-vdW-DF2 search for a saddle and its ends in our DFT code, with the learned potential PET-MAD choosing the steps, 2 runs (59 atoms): 359 to 619 s each on 16 vCPUs (AMD EPYC).", "rev-vdW-DF2 relaxation of a slab in our DFT code (54 atoms): 20 s on 16 vCPUs (AMD EPYC).", "rev-vdW-DF2 single point on a slab in our DFT code, with a search for lower electronic states, 3 runs (54 to 59 atoms): 17 to 302 s each on 16 vCPUs (AMD EPYC, Intel Xeon).", "r²SCAN+rVV10 single point on a slab in our DFT code, with a search for lower electronic states, 2 runs (54 to 59 atoms): 51 to 132 s each on 16 vCPUs (AMD EPYC, Intel Xeon).", "optB88-vdW single point on a slab in our DFT code, with a search for lower electronic states, 2 runs (54 to 59 atoms): 39 to 41 s each on 16 vCPUs (AMD EPYC, Intel Xeon).", "RPBE single point on a slab in our DFT code, with a search for lower electronic states, 2 runs (54 to 59 atoms): 35 to 41 s each on 16 vCPUs (Intel Xeon).", "searches for saddles and their ends with a learned potential, and not DFT (59 atoms): 21 s on one shared H100.", "rev-vdW-DF2 force constants of an adsorbate by finite differences in our DFT code (59 atoms): 448 s on 16 vCPUs (AMD EPYC)."]}